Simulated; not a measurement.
{"formula": "ZnFe2O4", "space_group": "Fd-3m", "property": "the gap and the moments in a hybrid functional", "method": {"name": "a hybrid functional, starting from the crystal as relaxed in r²SCAN+U (U = 2.5 eV on Fe)", "program": "dft", "settings": {"hybrid": "PBE0"}, "run_in": "PBE0", "as_run": ["The DFT code calculated the crystal as relaxed in r²SCAN+U, with no atom moved and in its magnetic order, in PBE0, which has 25% exact exchange at every range, with the rest of exchange and correlation from PBE."], "in_general": "Bands and any moments are made self-consistent in the hybrid from the ground state's magnetic order, with atoms held and without spin–orbit coupling. The less a crystal screens, the more exact exchange it needs. In our tests against 125 nonmagnetic solids' measured gaps, HSE06 was mostly nearer where PBE0 gave under 5 eV, which averaged 0.5 too wide. PBE0 was nearer above. Beyond 6.5 eV both fell short. The DFT code gives the levels and the moments, and our own scripts find the band edges among them."}, "notes": ["The DFT code calculated the crystal as relaxed in r²SCAN+U, with no atom moved and in its magnetic order, in PBE0, which has 25% exact exchange at every range, with the rest of exchange and correlation from PBE."], "values": {"band_gap_by_PBE0_in_eV": 3.61}, "structure": {"origin_choice": 2, "cell": {"a": 8.449}, "sites": [["Zn", "8a", 0.125, 0.125, 0.125], ["Fe", "16d", 0.5, 0.5, 0.5], ["O", "32e", 0.26, 0.26, 0.26]], "relaxed_in": "r²SCAN+U (U = 2.5 eV on Fe)", "starting_structure": "a measured one from the Crystallography Open Database"}, "notes_on_the_results": {"notes": ["Band gap (PBE0): 3.61 eV, indirect. The least direct gap is 3.63 eV. That is in the zone of the magnetic cell, which is twice as large as the crystal's primitive cell and folds its bands. r²SCAN+U's own gap is 1.89 eV, and its least direct gap is 1.91 eV.", "Moments in PBE0: Fe 4.06 (4.01 before), O 0.10 to 0.29 (0.10 to 0.28 before) μB, with a net moment of 0.00 μB per formula unit."]}, "run_times": {"this_calculation": ["PBE0 single point with band energies (28 atoms, 32 k-points, bands at 2 k-points, spin-polarised): 3.6 min on 16 vCPUs (AMD EPYC)."]}}